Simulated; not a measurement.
{"formula": "Mg30ZnMnO32", "space_group": "P4/mmm", "property": "band gap", "method": {"name": "HSE06, without phonons or spin–orbit coupling", "program": "dft"}, "notes": ["Whether the gap is direct is left open, since the calculated cell is nearly 32 copies of a smaller one, whose bands it folds together.", "Excitations within a partly filled d shell can absorb light far below this gap.", "The remaining notes are on the crystal's structure and ground state.", "r²SCAN+U can choose the wrong magnetic order, or give one to a crystal that really has none."], "caution": "The crystal's structure or ground state is in some doubt; see the notes after the results.", "values": {"band_gap_eV": 4.35, "gap_type": null, "least_direct_gap_eV": null, "sizes_of_the_largest_moments_within_atomic_spheres_μB": {"Mn": 4.21}}, "structure": {"cell": {"a": 8.431, "c": 8.433}, "sites": [["Mg", "1a", 0, 0, 0], ["Mg", "1c", 0.5, 0.5, 0], ["Mg", "2e", 0, 0.5, 0.5], ["Mg", "2f", 0, 0.5, 0], ["Mg", "4j", 0.2499, 0.2499, 0], ["Mg", "4k", 0.2489, 0.2489, 0.5], ["Mg", "8s", 0.2498, 0, 0.25], ["Mg", "8t", 0.2489, 0.5, 0.2491], ["Zn", "1b", 0, 0, 0.5], ["Mn", "1d", 0.5, 0.5, 0.5], ["O", "2g", 0, 0, 0.2468], ["O", "2h", 0.5, 0.5, 0.2434], ["O", "4i", 0, 0.5, 0.249], ["O", "4l", 0.2499, 0, 0], ["O", "4m", 0.2519, 0, 0.5], ["O", "4n", 0.2492, 0.5, 0], ["O", "4o", 0.2436, 0.5, 0.5], ["O", "8r", 0.25, 0.25, 0.2504]], "relaxed_in": "r²SCAN+U (U = 1.7 eV on Mn)", "starting_structure": "a calculated one from the Materials Project"}, "ground_state": {"method": "r²SCAN+U", "program": "dft", "energy_above_hull_meV_per_atom": 7, "band_gap_eV": 3.51, "magnetic_order": "ferromagnetic", "kind_of_order_is_decided_in_this_method": false}, "notes_on_the_results": {"notes": ["The remaining notes are on the crystal's structure and ground state.", "The magnetic order is undecided, since the lowest states are too close to rank with confidence. The spins lie 8.4 Å or more apart and hardly couple, so they would be paramagnetic at all but the lowest temperatures."], "on_the_method": {"known_error": "We have no test on such salts of divalent manganese, and in our tests on ten ionic halides without moments, to which it gave 4 to 6 eV, HSE06 was 1.1 to 2.6 eV narrower than the measured band gap."}}, "run_times": {"this_property": ["HSE06 single point with band energies (64 atoms, 8 k-points, bands at 4 k-points, spin-polarised): 51 s on 32 vCPUs (AMD EPYC)."]}}